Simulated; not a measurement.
{"series": "A free film of a compound in the phase tetragonal (P4₂/nmc) with (101) faces, 6 layers of cations thick, in a 1×2 cell, at its crystal's own lattice, bare, doped with 1 × (2 Al for the host's cation and 1 O vacancy) in the cell", "what_changes": "the compound", "about": "These values are gathered from the members' own records, and the series may have further members that aren't given here. A pair of members is compared in the methods that have both. The methods disagree on it if two put it in opposite orders, each by more than any stated margin, and it's otherwise too close to tell if one is within that margin. Signs are counted likewise. A percentage is null where the mean size is within the margin. Agreement between methods doesn't show that they're right.", "quantities": [{"quantity": "the segregation energy from the middle to the top layer, in eV for each atom of the first-named dopant", "methods_and_checks": ["Single points, in VASP unless another code is named, on r²SCAN+rVV10 structures that the learned potential PET-MAD searched, at 0 K with static nuclei. One-shot HSE06 is HSE06's energy and levels on r²SCAN+rVV10's orbitals, without self-consistency. Each member is in the lowest form that was found to keep its phase and its dopants' depth, and their sites in those needn't be alike. r²SCAN+rVV10's segregation energies, against 4 estimated from annealed surfaces (Y in ZrO2 and Al2O3, Ca in MgO and Mg in Al2O3): 143% off on average (our mark is 50%), and 3 are too large in size; 4 of 4 have the right sign. This missed our marks. Their trends across dopants, and the solution energies, are unchecked. A search with twice the effort, from another seed, found a lower form, by over 0.05 eV a cell, in 3 of 35 of the dopants' depths that keep their phase. The largest gain was 1.05 eV a cell, or 70% of their mean solution energy."], "members": [{"member": "HfO2", "note": "Its record lists doubts.", "r²SCAN+rVV10": -0.521, "r²SCAN": -0.617, "PBEsol": -0.418, "LDA": -0.195, "one-shot HSE06": -0.683}, {"member": "ZrO2", "note": "Its record lists doubts. With the dopants in the second layer, the O vacancy has ended at or partly at the top face, so the values there include its own segregation.", "r²SCAN+rVV10": -0.431, "r²SCAN": -0.445, "PBEsol": -0.299, "LDA": -0.231, "one-shot HSE06": -0.452}], "agreement": {"margin": 0.03, "all methods": {"on_each_member's_sign": {"agree": 2, "disagree": 0}, "on_each_pair's_order": {"agree": 0, "disagree": 1}}, "r²SCAN against r²SCAN+rVV10": {"on_each_member's_sign": {"agree": 2, "disagree": 0}, "on_each_pair's_order": {"agree": 1, "disagree": 0}, "mean_difference": -0.055, "mean_absolute_difference_as_percent_of_the_mean_size": 11.6, "mean_absolute_difference_in_changes_between_members_as_percent_of_their_mean_size": 91.1}, "PBEsol against r²SCAN+rVV10": {"on_each_member's_sign": {"agree": 2, "disagree": 0}, "on_each_pair's_order": {"agree": 1, "disagree": 0}, "mean_difference": 0.118, "mean_absolute_difference_as_percent_of_the_mean_size": 24.7, "mean_absolute_difference_in_changes_between_members_as_percent_of_their_mean_size": 32.2}, "LDA against r²SCAN+rVV10": {"on_each_member's_sign": {"agree": 2, "disagree": 0}, "on_each_pair's_order": {"agree": 0, "disagree": 1}, "mean_difference": 0.263, "mean_absolute_difference_as_percent_of_the_mean_size": 55.3, "mean_absolute_difference_in_changes_between_members_as_percent_of_their_mean_size": 140.0}, "one-shot HSE06 against r²SCAN+rVV10": {"on_each_member's_sign": {"agree": 2, "disagree": 0}, "on_each_pair's_order": {"agree": 1, "disagree": 0}, "mean_difference": -0.0915, "mean_absolute_difference_as_percent_of_the_mean_size": 19.2, "mean_absolute_difference_in_changes_between_members_as_percent_of_their_mean_size": 156.7}}}, {"quantity": "the segregation energy from the middle to the second layer, in eV for each atom of the first-named dopant", "methods_and_checks": ["Single points, in VASP unless another code is named, on r²SCAN+rVV10 structures that the learned potential PET-MAD searched, at 0 K with static nuclei. One-shot HSE06 is HSE06's energy and levels on r²SCAN+rVV10's orbitals, without self-consistency. Each member is in the lowest form that was found to keep its phase and its dopants' depth, and their sites in those needn't be alike. r²SCAN+rVV10's segregation energies, against 4 estimated from annealed surfaces (Y in ZrO2 and Al2O3, Ca in MgO and Mg in Al2O3): 143% off on average (our mark is 50%), and 3 are too large in size; 4 of 4 have the right sign. This missed our marks. Their trends across dopants, and the solution energies, are unchecked. A search with twice the effort, from another seed, found a lower form, by over 0.05 eV a cell, in 3 of 35 of the dopants' depths that keep their phase. The largest gain was 1.05 eV a cell, or 70% of their mean solution energy."], "members": [{"member": "HfO2", "note": "Its record lists doubts.", "r²SCAN+rVV10": -0.567, "r²SCAN": -0.596, "PBEsol": -0.512, "LDA": -0.438, "one-shot HSE06": -0.598}, {"member": "ZrO2", "note": "Its record lists doubts. With the dopants in the second layer, the O vacancy has ended at or partly at the top face, so the values there include its own segregation.", "r²SCAN+rVV10": -0.517, "r²SCAN": -0.512, "PBEsol": -0.459, "LDA": -0.479, "one-shot HSE06": -0.518}], "agreement": {"margin": 0.03, "all methods": {"on_each_member's_sign": {"agree": 2, "disagree": 0}, "on_each_pair's_order": {"agree": 0, "disagree": 1}}, "r²SCAN against r²SCAN+rVV10": {"on_each_member's_sign": {"agree": 2, "disagree": 0}, "on_each_pair's_order": {"agree": 1, "disagree": 0}, "mean_difference": -0.012, "mean_absolute_difference_as_percent_of_the_mean_size": 3.1, "mean_absolute_difference_in_changes_between_members_as_percent_of_their_mean_size": 68.0}, "PBEsol against r²SCAN+rVV10": {"on_each_member's_sign": {"agree": 2, "disagree": 0}, "on_each_pair's_order": {"agree": 1, "disagree": 0}, "mean_difference": 0.0565, "mean_absolute_difference_as_percent_of_the_mean_size": 10.4, "mean_absolute_difference_in_changes_between_members_as_percent_of_their_mean_size": 6.0}, "LDA against r²SCAN+rVV10": {"on_each_member's_sign": {"agree": 2, "disagree": 0}, "on_each_pair's_order": {"agree": 0, "disagree": 1}, "mean_difference": 0.0835, "mean_absolute_difference_as_percent_of_the_mean_size": 15.4, "mean_absolute_difference_in_changes_between_members_as_percent_of_their_mean_size": 182.0}, "one-shot HSE06 against r²SCAN+rVV10": {"on_each_member's_sign": {"agree": 2, "disagree": 0}, "on_each_pair's_order": {"agree": 1, "disagree": 0}, "mean_difference": -0.016, "mean_absolute_difference_as_percent_of_the_mean_size": 3.0, "mean_absolute_difference_in_changes_between_members_as_percent_of_their_mean_size": 60.0}}}, {"quantity": "the segregation energy from the second to the top layer, in eV for each atom of the first-named dopant", "methods_and_checks": ["Single points, in VASP unless another code is named, on r²SCAN+rVV10 structures that the learned potential PET-MAD searched, at 0 K with static nuclei. One-shot HSE06 is HSE06's energy and levels on r²SCAN+rVV10's orbitals, without self-consistency. Each member is in the lowest form that was found to keep its phase and its dopants' depth, and their sites in those needn't be alike. r²SCAN+rVV10's segregation energies, against 4 estimated from annealed surfaces (Y in ZrO2 and Al2O3, Ca in MgO and Mg in Al2O3): 143% off on average (our mark is 50%), and 3 are too large in size; 4 of 4 have the right sign. This missed our marks. Their trends across dopants, and the solution energies, are unchecked. A search with twice the effort, from another seed, found a lower form, by over 0.05 eV a cell, in 3 of 35 of the dopants' depths that keep their phase. The largest gain was 1.05 eV a cell, or 70% of their mean solution energy."], "members": [{"member": "HfO2", "note": "Its record lists doubts.", "r²SCAN+rVV10": 0.046, "r²SCAN": -0.021, "PBEsol": 0.094, "LDA": 0.243, "one-shot HSE06": -0.085}, {"member": "ZrO2", "note": "Its record lists doubts. With the dopants in the second layer, the O vacancy has ended at or partly at the top face, so the values there include its own segregation.", "r²SCAN+rVV10": 0.086, "r²SCAN": 0.067, "PBEsol": 0.16, "LDA": 0.247, "one-shot HSE06": 0.066}], "agreement": {"margin": 0.03, "all methods": {"on_each_member's_sign": {"agree": 1, "disagree": 1}, "on_each_pair's_order": {"agree": 0, "disagree": 0, "too_close_to_tell": 1}}, "r²SCAN against r²SCAN+rVV10": {"on_each_member's_sign": {"agree": 1, "disagree": 0, "too_close_to_tell": 1}, "on_each_pair's_order": {"agree": 1, "disagree": 0}, "mean_difference": -0.043, "mean_absolute_difference_as_percent_of_the_mean_size": 65.2, "mean_absolute_difference_in_changes_between_members_as_percent_of_their_mean_size": 120.0}, "PBEsol against r²SCAN+rVV10": {"on_each_member's_sign": {"agree": 2, "disagree": 0}, "on_each_pair's_order": {"agree": 1, "disagree": 0}, "mean_difference": 0.061, "mean_absolute_difference_as_percent_of_the_mean_size": 92.4, "mean_absolute_difference_in_changes_between_members_as_percent_of_their_mean_size": 65.0}, "LDA against r²SCAN+rVV10": {"on_each_member's_sign": {"agree": 2, "disagree": 0}, "on_each_pair's_order": {"agree": 0, "disagree": 0, "too_close_to_tell": 1}, "mean_difference": 0.179, "mean_absolute_difference_as_percent_of_the_mean_size": 271.2, "mean_absolute_difference_in_changes_between_members_as_percent_of_their_mean_size": 90.0}, "one-shot HSE06 against r²SCAN+rVV10": {"on_each_member's_sign": {"agree": 1, "disagree": 1}, "on_each_pair's_order": {"agree": 1, "disagree": 0}, "mean_difference": -0.0755, "mean_absolute_difference_as_percent_of_the_mean_size": 114.4, "mean_absolute_difference_in_changes_between_members_as_percent_of_their_mean_size": 277.5}}}, {"quantity": "the solution energy in the middle, against the dopants' and the host's own compounds, in eV for each atom of the first-named dopant", "methods_and_checks": ["Single points, in VASP unless another code is named, on r²SCAN+rVV10 structures that the learned potential PET-MAD searched, at 0 K with static nuclei. One-shot HSE06 is HSE06's energy and levels on r²SCAN+rVV10's orbitals, without self-consistency. Each member is in the lowest form that was found to keep its phase and its dopants' depth, and their sites in those needn't be alike. r²SCAN+rVV10's segregation energies, against 4 estimated from annealed surfaces (Y in ZrO2 and Al2O3, Ca in MgO and Mg in Al2O3): 143% off on average (our mark is 50%), and 3 are too large in size; 4 of 4 have the right sign. This missed our marks. Their trends across dopants, and the solution energies, are unchecked. A search with twice the effort, from another seed, found a lower form, by over 0.05 eV a cell, in 3 of 35 of the dopants' depths that keep their phase. The largest gain was 1.05 eV a cell, or 70% of their mean solution energy."], "members": [{"member": "HfO2", "note": "Its record lists doubts.", "r²SCAN+rVV10": 0.907, "r²SCAN": 0.816, "PBEsol": 0.775, "LDA": 0.884, "one-shot HSE06": 0.754}, {"member": "ZrO2", "note": "Its record lists doubts. With the dopants in the second layer, the O vacancy has ended at or partly at the top face, so the values there include its own segregation.", "r²SCAN+rVV10": 1.06, "r²SCAN": 0.964, "PBEsol": 0.891, "LDA": 1.051, "one-shot HSE06": 0.893}], "agreement": {"margin": 0.03, "all methods": {"on_each_member's_sign": {"agree": 2, "disagree": 0}, "on_each_pair's_order": {"agree": 1, "disagree": 0}}, "r²SCAN against r²SCAN+rVV10": {"on_each_member's_sign": {"agree": 2, "disagree": 0}, "on_each_pair's_order": {"agree": 1, "disagree": 0}, "mean_difference": -0.0935, "mean_absolute_difference_as_percent_of_the_mean_size": 9.5, "mean_absolute_difference_in_changes_between_members_as_percent_of_their_mean_size": 3.3}, "PBEsol against r²SCAN+rVV10": {"on_each_member's_sign": {"agree": 2, "disagree": 0}, "on_each_pair's_order": {"agree": 1, "disagree": 0}, "mean_difference": -0.151, "mean_absolute_difference_as_percent_of_the_mean_size": 15.3, "mean_absolute_difference_in_changes_between_members_as_percent_of_their_mean_size": 24.2}, "LDA against r²SCAN+rVV10": {"on_each_member's_sign": {"agree": 2, "disagree": 0}, "on_each_pair's_order": {"agree": 1, "disagree": 0}, "mean_difference": -0.016, "mean_absolute_difference_as_percent_of_the_mean_size": 1.6, "mean_absolute_difference_in_changes_between_members_as_percent_of_their_mean_size": 9.2}, "one-shot HSE06 against r²SCAN+rVV10": {"on_each_member's_sign": {"agree": 2, "disagree": 0}, "on_each_pair's_order": {"agree": 1, "disagree": 0}, "mean_difference": -0.16, "mean_absolute_difference_as_percent_of_the_mean_size": 16.3, "mean_absolute_difference_in_changes_between_members_as_percent_of_their_mean_size": 9.2}}}, {"quantity": "the solution energy in the top layer, against the dopants' and the host's own compounds, in eV for each atom of the first-named dopant", "methods_and_checks": ["Single points, in VASP unless another code is named, on r²SCAN+rVV10 structures that the learned potential PET-MAD searched, at 0 K with static nuclei. One-shot HSE06 is HSE06's energy and levels on r²SCAN+rVV10's orbitals, without self-consistency. Each member is in the lowest form that was found to keep its phase and its dopants' depth, and their sites in those needn't be alike. r²SCAN+rVV10's segregation energies, against 4 estimated from annealed surfaces (Y in ZrO2 and Al2O3, Ca in MgO and Mg in Al2O3): 143% off on average (our mark is 50%), and 3 are too large in size; 4 of 4 have the right sign. This missed our marks. Their trends across dopants, and the solution energies, are unchecked. A search with twice the effort, from another seed, found a lower form, by over 0.05 eV a cell, in 3 of 35 of the dopants' depths that keep their phase. The largest gain was 1.05 eV a cell, or 70% of their mean solution energy."], "members": [{"member": "HfO2", "note": "Its record lists doubts.", "r²SCAN+rVV10": 0.387, "r²SCAN": 0.199, "PBEsol": 0.356, "LDA": 0.689, "one-shot HSE06": 0.071}, {"member": "ZrO2", "note": "Its record lists doubts. With the dopants in the second layer, the O vacancy has ended at or partly at the top face, so the values there include its own segregation.", "r²SCAN+rVV10": 0.629, "r²SCAN": 0.519, "PBEsol": 0.592, "LDA": 0.82, "one-shot HSE06": 0.441}], "agreement": {"margin": 0.03, "all methods": {"on_each_member's_sign": {"agree": 2, "disagree": 0}, "on_each_pair's_order": {"agree": 1, "disagree": 0}}, "r²SCAN against r²SCAN+rVV10": {"on_each_member's_sign": {"agree": 2, "disagree": 0}, "on_each_pair's_order": {"agree": 1, "disagree": 0}, "mean_difference": -0.149, "mean_absolute_difference_as_percent_of_the_mean_size": 29.3, "mean_absolute_difference_in_changes_between_members_as_percent_of_their_mean_size": 32.2}, "PBEsol against r²SCAN+rVV10": {"on_each_member's_sign": {"agree": 2, "disagree": 0}, "on_each_pair's_order": {"agree": 1, "disagree": 0}, "mean_difference": -0.034, "mean_absolute_difference_as_percent_of_the_mean_size": 6.7, "mean_absolute_difference_in_changes_between_members_as_percent_of_their_mean_size": 2.5}, "LDA against r²SCAN+rVV10": {"on_each_member's_sign": {"agree": 2, "disagree": 0}, "on_each_pair's_order": {"agree": 1, "disagree": 0}, "mean_difference": 0.246, "mean_absolute_difference_as_percent_of_the_mean_size": 48.5, "mean_absolute_difference_in_changes_between_members_as_percent_of_their_mean_size": 45.9}, "one-shot HSE06 against r²SCAN+rVV10": {"on_each_member's_sign": {"agree": 2, "disagree": 0}, "on_each_pair's_order": {"agree": 1, "disagree": 0}, "mean_difference": -0.252, "mean_absolute_difference_as_percent_of_the_mean_size": 49.6, "mean_absolute_difference_in_changes_between_members_as_percent_of_their_mean_size": 52.9}}}, {"quantity": "the change in the top's vacuum level over the bottom's, with the dopants in the top layer, in eV", "methods_and_checks": ["Single points, in VASP unless another code is named, on r²SCAN+rVV10 structures that the learned potential PET-MAD searched, at 0 K with static nuclei. One-shot HSE06 is HSE06's energy and levels on r²SCAN+rVV10's orbitals, without self-consistency. Each member is in the lowest form that was found to keep its phase and its dopants' depth, and their sites in those needn't be alike. It hasn't been checked against measurements. A search with twice the effort, from another seed, found a lower form, by over 0.05 eV a cell, in 3 of 35 of the dopants' depths that keep their phase. The largest gain was 1.05 eV a cell, or 70% of their mean solution energy. A doped film often has several nearly tied forms, and which is lowest can change the vacuum's step by 1 eV, or as much as its whole size."], "members": [{"member": "HfO2", "note": "Its record lists doubts.", "r²SCAN+rVV10": -0.14, "r²SCAN": -0.14, "PBEsol": -0.12, "LDA": -0.13}, {"member": "ZrO2", "note": "Its record lists doubts. With the dopants in the second layer, the O vacancy has ended at or partly at the top face, so the values there include its own segregation.", "r²SCAN+rVV10": 0.07, "r²SCAN": 0.07, "PBEsol": 0.06, "LDA": 0.06}], "agreement": {"margin": 0.05, "all methods": {"on_each_member's_sign": {"agree": 2, "disagree": 0}, "on_each_pair's_order": {"agree": 1, "disagree": 0}}, "r²SCAN against r²SCAN+rVV10": {"on_each_member's_sign": {"agree": 2, "disagree": 0}, "on_each_pair's_order": {"agree": 1, "disagree": 0}, "mean_difference": 0.0, "mean_absolute_difference_as_percent_of_the_mean_size": 0.0, "mean_absolute_difference_in_changes_between_members_as_percent_of_their_mean_size": 0.0}, "PBEsol against r²SCAN+rVV10": {"on_each_member's_sign": {"agree": 2, "disagree": 0}, "on_each_pair's_order": {"agree": 1, "disagree": 0}, "mean_difference": 0.005, "mean_absolute_difference_as_percent_of_the_mean_size": 14.3, "mean_absolute_difference_in_changes_between_members_as_percent_of_their_mean_size": 14.3}, "LDA against r²SCAN+rVV10": {"on_each_member's_sign": {"agree": 2, "disagree": 0}, "on_each_pair's_order": {"agree": 1, "disagree": 0}, "mean_difference": 0.0, "mean_absolute_difference_as_percent_of_the_mean_size": 9.5, "mean_absolute_difference_in_changes_between_members_as_percent_of_their_mean_size": 9.5}}}]}